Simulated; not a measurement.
{"material": "amorphous SiO₂/largely crystalline HfO₂ with an oxide layer of 75% Mg and 25% La", "family": "dipole layers between amorphous silica and largely crystalline hafnia", "design": {"dopant": "La", "codopant": "Mg", "share": 75}, "added_cations_1e14_per_cm2": {"La": 1.81, "Mg": 5.44}, "method": "Learned potentials made this structure. NEP89 quenched the two films, and PET-MAD relaxed them, and then, with every mass set to 25 u, melted the middle of the stack at 5000 K, held it at 3200 K for 4.5 ps, cooled it to 1400 K in 9 ps and then to 100 K, and relaxed it. r²SCAN at 500 eV (PAW, Γ point, dipole correction) then relaxed it for up to 12 steps, towards 0.12 eV/Å. Atoms tagged 0 stayed where the potentials put them, and those tagged 2 moved as one body. The undoped stacks' and crystalline oxides' values were calculated beforehand in the DFT code, with the same PAW files. A threshold shift is the vacuum step of a blank, which is the same stack with a layer of HfO₂, less this stack's.", "check_against_measurements": "This method missed its check: for six elements, differences between mean shifts were 0.32 V off, where 0.25 was allowed and predicting no change gives 0.44. That supports a large change's direction, and not its size. The other quantities are unchecked.", "limits": "There is no silicon channel, gate metal or fixed charge, and the layer was put at the interface by hand. The potentials have no explicit long-range electrostatics. PET-MAD's energies favour large dipoles more than r²SCAN's do, so it probably exaggerates differences between layers. The slab's free faces can set its gap. The melt's height is fixed by an assumed volume for each oxide, which the added thickness mostly repeats.", "note": "This is one small glass. Its step scatters from glass to glass by 0.6 to 1.2 V, depending on the layer, so only the mean of many is a prediction. A state's shares are as the DFT code divides it among the atoms, and another division would give other shares.", "zero_of_the_shifts": "The blank only adds HfO₂ to HfO₂, which should shift nothing, yet its vacuum step lies 0.26 ± 0.05 V from that of the stack with no layer, for an unknown cause. So the zero of these shifts is unsure by about that much, and those from the blank were mostly more negative than the measured ones.", "threshold_shift_of_all_cells_V": {"mean": -0.414, "standard_error": 0.083, "cells": 127, "mean_from_the_stack_with_no_layer": -0.152}, "r2SCAN": {"vacuum_step_hafnia_less_silica_eV": -1.302, "slab_gap_eV": 4.425, "highest_filled_state_shares": {"Si": 0.03, "O": 0.94, "Hf": 0.0, "Mg": 0.02, "La": 0.01}, "lowest_empty_state_shares": {"Si": 0.0, "O": 0.39, "Hf": 0.61, "Mg": 0.0, "La": 0.0}, "threshold_shift_V": -0.63, "largest_force_left_eV_per_angstrom": 0.099, "dopants": {"La": {"effective_coordination_number": 4.77, "oxygen_bond_angstrom": 2.388, "share_of_its_oxygens_on_Si": 0.73, "share_of_its_oxygens_on_Hf": 0.36}, "Mg": {"effective_coordination_number": 4.11, "oxygen_bond_angstrom": 1.991, "share_of_its_oxygens_on_Si": 0.5, "share_of_its_oxygens_on_Hf": 0.6}}, "Si_O_Si_bridges": 42, "oxygens_on_one_Si": 12, "O_O_bonds": 0}, "structure_from_the_learned_potentials": {"cell_angstrom": [10.5, 10.5, 28.0], "elements": "Si O O O O Si Si O O O Si O Si O O Si Si O Si Si O O O O O O O Si O O Si O O O O O O O Si O Si Si O O Si O Si O O O O Si O O O O Si O O O Si O O Si O O Si O O Si Si Si O Hf Hf O O O O O O O O Hf O Hf O O O O O Hf O Hf O Hf O O O O O Hf Hf O O Hf Hf O O O O O Hf Hf O O O O Hf Hf O O O O Hf Hf O O O O Hf Hf O O Hf Hf O Hf Hf O O O Hf O Mg Mg O La O La O Mg O Mg O O Mg O Mg O O", "tags": "00000101101101110010101010110010110000110110010101101101111000011010010022122212111111222121212112212111221211122211112212211211122222211221221111111111111111111", "positions_angstrom": [[2.89, 8.423, 5.579], [7.888, 6.806, 5.927], [8.286, 2.009, 6.906], [9.665, 8.575, 5.431], [4.387, 8.602, 5.004], [8.257, 10.279, 14.946], [6.776, 9.222, 8.46], [2.232, 4.623, 10.935], [10.134, 2.948, 12.543], [8.072, 8.752, 7.597], [9.842, 8.252, 11.104], [9.95, 4.125, 10.077], [1.938, 3.24, 6.646], [7.636, 0.046, 9.132], [10.091, 6.887, 10.19], [9.257, 5.546, 9.732], [1.843, 8.073, 8.12], [3.144, 2.26, 6.166], [7.59, 6.519, 12.008], [1.388, 6.0, 6.121], [6.186, 2.056, 10.342], [4.971, 0.527, 5.414], [0.29, 8.555, 12.316], [1.742, 9.541, 5.222], [7.502, 5.857, 13.458], [8.966, 5.626, 8.115], [7.923, 5.615, 10.696], [5.407, 0.865, 14.74], [0.643, 9.047, 7.579], [0.4, 2.81, 6.342], [10.325, 2.794, 10.99], [2.182, 4.626, 5.883], [2.315, 6.876, 12.073], [6.639, 10.324, 15.139], [7.006, 9.18, 5.169], [5.868, 2.868, 5.858], [1.496, 6.551, 7.652], [10.315, 5.756, 5.823], [2.893, 7.671, 10.83], [6.265, 8.413, 9.724], [8.16, 8.385, 6.002], [9.279, 0.437, 9.437], [7.098, 3.674, 17.303], [10.125, 0.452, 5.951], [8.85, 5.644, 6.492], [4.034, 3.256, 9.662], [0.329, 9.528, 6.041], [1.943, 8.307, 9.705], [4.987, 1.571, 7.918], [9.194, 1.57, 10.609], [1.582, 4.872, 13.739], [9.874, 1.693, 6.923], [9.772, 9.539, 10.076], [4.045, 6.77, 9.987], [2.157, 7.042, 5.144], [5.984, 6.964, 11.847], [5.185, 7.694, 10.663], [1.339, 2.352, 10.464], [4.094, 8.75, 11.31], [5.635, 9.435, 7.334], [4.702, 1.822, 6.325], [6.578, 3.609, 8.22], [3.113, 8.473, 7.196], [2.474, 5.268, 12.442], [8.344, 7.96, 11.798], [1.97, 3.516, 8.231], [2.417, 3.432, 9.818], [10.328, 1.296, 8.408], [8.047, 4.34, 6.028], [5.454, 2.664, 9.077], [7.188, 3.207, 6.75], [5.518, 9.542, 5.72], [3.534, 2.195, 21.169], [0.034, 0.725, 22.562], [1.697, 7.232, 16.905], [7.03, 2.195, 21.173], [5.279, 4.682, 22.938], [5.285, 7.124, 22.989], [5.29, 8.696, 19.431], [5.286, 9.932, 22.935], [7.379, 1.216, 18.089], [8.597, 0.337, 13.445], [8.791, 9.105, 19.128], [3.557, 9.597, 18.781], [3.6, 3.157, 17.541], [10.48, 5.023, 18.926], [0.031, 4.723, 20.981], [0.028, 7.446, 21.176], [0.039, 9.974, 20.977], [2.129, 0.446, 18.147], [1.786, 9.929, 22.933], [5.312, 6.838, 16.578], [3.531, 4.724, 20.983], [3.493, 4.868, 18.718], [0.032, 2.198, 21.175], [7.133, 5.034, 18.801], [0.167, 8.604, 17.42], [3.532, 7.444, 21.179], [8.78, 4.682, 22.937], [8.867, 6.282, 18.853], [7.036, 7.442, 21.17], [1.598, 2.334, 17.625], [8.776, 7.668, 17.209], [10.445, 6.251, 16.417], [1.786, 1.871, 22.985], [3.535, 0.725, 22.56], [5.569, 2.283, 17.776], [8.778, 7.127, 22.996], [5.268, 5.942, 18.545], [6.915, 8.549, 17.326], [4.993, 0.505, 18.446], [3.538, 9.969, 20.978], [7.032, 5.976, 22.566], [8.78, 3.312, 21.464], [8.752, 3.656, 19.307], [5.499, 5.173, 15.369], [1.724, 6.048, 18.76], [8.974, 3.552, 15.317], [7.031, 0.727, 22.564], [8.782, 8.562, 21.461], [10.278, 1.324, 18.181], [1.78, 4.679, 22.937], [8.786, 9.935, 22.929], [5.387, 3.564, 19.355], [8.829, 2.48, 17.213], [1.781, 8.56, 21.461], [1.583, 2.806, 15.708], [1.798, 8.753, 19.417], [8.981, 0.964, 15.821], [5.28, 1.876, 22.991], [5.281, 3.314, 21.464], [5.285, 8.56, 21.462], [1.776, 7.121, 22.991], [7.032, 9.972, 20.98], [0.027, 5.975, 22.567], [6.843, 9.878, 18.801], [0.002, 3.755, 17.402], [1.783, 3.313, 21.461], [3.529, 5.974, 22.568], [3.283, 5.765, 16.765], [8.78, 1.875, 22.991], [7.033, 4.72, 20.982], [0.238, 9.983, 18.838], [8.931, 8.807, 15.273], [7.457, 4.82, 15.304], [3.517, 8.943, 15.123], [7.389, 6.18, 16.792], [3.618, 3.753, 14.997], [5.456, 2.155, 15.773], [6.954, 0.578, 11.71], [3.596, 8.366, 17.187], [9.408, 2.088, 14.055], [1.765, 8.114, 15.138], [0.307, 4.434, 15.324], [1.758, 3.539, 19.325], [3.992, 5.001, 12.957], [0.124, 8.358, 14.183], [5.701, 1.482, 13.281], [5.371, 6.208, 13.647], [3.961, 0.238, 14.896], [4.951, 7.692, 14.845]]}, "structure_after_r2SCAN": {"cell_angstrom": [10.5, 10.5, 28.0], "elements": "Si O O O O Si Si O O O Si O Si O O Si Si O Si Si O O O O O O O Si O O Si O O O O O O O Si O Si Si O O Si O Si O O O O Si O O O O Si O O O Si O O Si O O Si O O Si Si Si O Hf Hf O O O O O O O O Hf O Hf O O O O O Hf O Hf O Hf O O O O O Hf Hf O O Hf Hf O O O O O Hf Hf O O O O Hf Hf O O O O Hf Hf O O O O Hf Hf O O Hf Hf O Hf Hf O O O Hf O Mg Mg O La O La O Mg O Mg O O Mg O Mg O O", "tags": "00000101101101110010101010110010110000110110010101101101111000011010010022122212111111222121212112212111221211122211112212211211122222211221221111111111111111111", "positions_angstrom": [[2.89, 8.423, 5.579], [7.888, 6.806, 5.927], [8.286, 2.009, 6.906], [9.665, 8.575, 5.431], [4.387, 8.602, 5.004], [8.447, 10.229, 14.702], [6.776, 9.222, 8.46], [2.236, 4.636, 10.851], [10.249, 3.026, 12.454], [8.072, 8.752, 7.597], [9.931, 8.227, 11.022], [10.039, 4.075, 9.957], [1.938, 3.24, 6.646], [7.652, 0.044, 9.131], [10.191, 6.85, 10.133], [9.349, 5.51, 9.689], [1.843, 8.073, 8.12], [3.144, 2.26, 6.166], [7.704, 6.479, 11.934], [1.388, 6.0, 6.121], [6.215, 2.025, 10.313], [4.971, 0.527, 5.414], [0.437, 8.549, 12.179], [1.742, 9.541, 5.222], [7.628, 5.779, 13.359], [8.966, 5.626, 8.115], [8.024, 5.558, 10.645], [5.556, 0.776, 14.573], [0.643, 9.047, 7.579], [0.4, 2.81, 6.342], [10.398, 2.776, 10.915], [2.182, 4.626, 5.883], [2.387, 6.847, 12.052], [6.806, 10.208, 14.681], [7.006, 9.18, 5.169], [5.868, 2.868, 5.858], [1.496, 6.551, 7.652], [10.315, 5.756, 5.823], [2.942, 7.667, 10.814], [6.292, 8.424, 9.731], [8.16, 8.385, 6.002], [9.298, 0.426, 9.426], [7.333, 3.717, 17.06], [10.125, 0.452, 5.951], [8.85, 5.644, 6.492], [4.068, 3.26, 9.649], [0.329, 9.528, 6.041], [1.992, 8.314, 9.698], [4.987, 1.571, 7.918], [9.249, 1.556, 10.599], [1.742, 4.817, 13.656], [9.874, 1.693, 6.923], [9.802, 9.516, 10.013], [4.084, 6.765, 9.954], [2.157, 7.042, 5.144], [6.094, 6.899, 11.762], [5.234, 7.659, 10.652], [1.418, 2.308, 10.436], [4.156, 8.704, 11.34], [5.635, 9.435, 7.334], [4.702, 1.822, 6.325], [6.578, 3.609, 8.22], [3.113, 8.473, 7.196], [2.571, 5.237, 12.346], [8.452, 7.919, 11.736], [1.97, 3.516, 8.231], [2.455, 3.417, 9.786], [10.328, 1.296, 8.408], [8.047, 4.34, 6.028], [5.477, 2.657, 9.069], [7.188, 3.207, 6.75], [5.518, 9.542, 5.72], [3.811, 2.241, 20.894], [0.31, 0.77, 22.287], [1.961, 7.303, 16.866], [7.306, 2.24, 20.899], [5.555, 4.728, 22.664], [5.561, 7.169, 22.715], [5.578, 8.732, 19.158], [5.562, 9.977, 22.66], [7.627, 1.308, 17.955], [8.842, 0.339, 13.232], [9.057, 9.113, 18.914], [3.85, 9.625, 18.528], [3.861, 3.148, 17.225], [10.72, 5.085, 18.595], [0.307, 4.768, 20.707], [0.305, 7.492, 20.902], [0.315, 10.02, 20.703], [2.384, 0.453, 17.958], [2.063, 9.975, 22.658], [5.44, 6.751, 16.341], [3.808, 4.769, 20.708], [3.736, 4.857, 18.478], [0.308, 2.243, 20.901], [7.364, 5.092, 18.555], [0.358, 8.694, 17.131], [3.808, 7.49, 20.904], [9.056, 4.728, 22.662], [9.06, 6.329, 18.665], [7.313, 7.488, 20.896], [1.872, 2.314, 17.379], [8.983, 7.728, 17.057], [10.723, 6.191, 16.527], [2.062, 1.916, 22.71], [3.811, 0.77, 22.285], [5.816, 2.32, 17.536], [9.054, 7.172, 22.722], [5.502, 5.978, 18.341], [7.247, 8.733, 17.043], [5.256, 0.534, 18.174], [3.814, 10.014, 20.704], [7.309, 6.022, 22.291], [9.057, 3.358, 21.189], [9.029, 3.698, 19.012], [5.631, 5.042, 15.202], [2.004, 6.052, 18.633], [9.2, 3.546, 15.163], [7.307, 0.772, 22.29], [9.058, 8.608, 21.187], [10.536, 1.318, 17.913], [2.056, 4.724, 22.663], [9.062, 9.981, 22.655], [5.615, 3.597, 19.099], [9.07, 2.499, 17.031], [2.058, 8.606, 21.186], [1.808, 2.664, 15.437], [2.071, 8.714, 19.09], [9.055, 0.926, 15.639], [5.556, 1.921, 22.717], [5.557, 3.36, 21.189], [5.561, 8.606, 21.188], [2.052, 7.167, 22.716], [7.309, 10.018, 20.706], [0.304, 6.02, 22.292], [7.115, 9.957, 18.568], [0.308, 3.717, 17.154], [2.059, 3.358, 21.187], [3.805, 6.02, 22.294], [3.493, 5.802, 16.604], [9.056, 1.921, 22.716], [7.31, 4.766, 20.708], [0.507, 10.01, 18.583], [9.148, 8.777, 15.019], [7.623, 4.768, 15.17], [3.708, 8.856, 14.903], [7.561, 6.242, 16.584], [3.844, 3.469, 14.646], [5.812, 2.064, 15.549], [6.997, 0.544, 11.685], [3.869, 8.363, 16.96], [9.616, 2.064, 13.928], [1.963, 8.02, 15.007], [0.547, 4.398, 15.195], [2.054, 3.532, 19.056], [4.112, 4.915, 12.75], [0.363, 8.391, 14.043], [5.569, 1.467, 13.112], [5.506, 6.062, 13.496], [4.132, 0.18, 14.916], [5.13, 7.609, 14.603]]}, "run_times": ["melt and quench of 2 cells with the learned potential PET-MAD, 64 runs (161 atoms): 1,964 to 5,217 s each on 4 vCPUs (AMD EPYC, Intel Xeon).", "r²SCAN relaxation, 127 runs (161 atoms): 102 to 968 s each on 16 vCPUs (AMD EPYC, Intel Xeon).", "HSE06 single point, 4 runs (161 atoms): 380 to 702 s each on 16 vCPUs (AMD EPYC, Intel Xeon)."]}